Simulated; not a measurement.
{"formula": "GdFeB4", "space_group": "Pbam", "property": "plasma frequency and Fermi velocity", "method": {"name": "r²SCAN", "program": "The DFT code and BoltzTraP2 26.3.1", "known_error": "In our tests on 28 metals, its plasma frequencies missed the measured ones by 13% in the median and were mostly too high, most of all in the magnets Fe and FeSn, at 1.7 and 2.6 times the measured."}, "notes": ["BoltzTraP2 interpolated the bands from 414 irreducible k-points. The sums over the Fermi surface are at 300 K, without spin–orbit coupling. The plasma frequency is Drude's, unscreened. All electrons are taken to have one mean free path λ, which isn't calculated. Correlations that make electrons heavier are left out.", "These are the figures of the magnetic order that is given, and can change much with that order.", "The remaining notes are on the crystal's structure and ground state.", "r²SCAN can give a metal moments that are too large, or that the real one lacks, and can choose the wrong order."], "caution": "The crystal's structure or ground state is in some doubt; see the notes after the results.", "values": {"plasma_frequency_eV": 2.03, "rms_fermi_velocity_1e5_m_per_s": 2.81, "resistivity_times_mean_free_path_1e-16_ohm_m2": 35.4, "lowest_plasma_frequency_eV": 1.56, "highest_plasma_frequency_eV": 2.67, "resistivity_times_mean_free_path_along_best_axis_1e-16_ohm_m2": 20.1, "resistivity_times_mean_free_path_along_worst_axis_1e-16_ohm_m2": 59.8, "spin_polarisation_of_current_percent": -48}, "structure": {"cell": {"a": 5.926, "b": 11.477, "c": 3.445}, "sites": [["Gd", "4g", 0.1266, 0.1505, 0], ["Fe", "4g", 0.1279, 0.4164, 0], ["B", "4h", 0.022, 0.6895, 0.5], ["B", "4h", 0.112, 0.5463, 0.5], ["B", "4h", 0.1401, 0.9669, 0.5], ["B", "4h", 0.2204, 0.8172, 0.5]], "relaxed_in": "r²SCAN", "starting_structure": "a calculated one from the Materials Project"}, "ground_state": {"method": "r²SCAN", "program": "dft", "energy_above_hull_meV_per_atom": 0, "magnetic_order": "ferrimagnetic"}, "notes_on_the_results": {"notes": ["The plasma frequency is 2.67 eV along c, 1.68 along b and 1.56 along a, with a root mean square of 2.03.", "The resistivity times λ is 20.1 × 10⁻¹⁶ Ω m² along c, 55.0 along b and 59.8 along a, with a harmonic mean of 35.4.", "The mean plasma frequency is 1.04 eV for the majority spin and 1.75 eV for the minority spin, which add in squares. In these sums the two spins have 0.07 and 0.12 states per eV and atom, with root-mean-square velocities of 2.33 and 3.07 × 10⁵ m/s. With one relaxation time, the current's spin polarisation is 48%, in favour of the minority spin.", "The remaining notes are on the crystal's structure and ground state.", "One compound that might be among its lowest competing phases, Gd₂Fe₇B₇ (from the Materials Project, space group Pccn, with 128 atoms in its primitive cell), went uncalculated, so the energy above the hull may be too low."]}, "run_times": {"this_property": ["r²SCAN single point with band energies, 8 runs (24 atoms, 360 k-points, spin-polarised): from 43 s (bands at 66 k-points) to 54 s (bands at 207 k-points) on 16 vCPUs (AMD EPYC), summing to 6.5 min.", "BoltzTraP2, band interpolation and Boltzmann transport, 3 runs (24 atoms, 16 bands): from 4 s (66 irreducible k-points) to 5 s (414 irreducible k-points) on 4 vCPUs (Intel Xeon), summing to 13 s.", "Together these used 1.8 vCPU-hours."]}}